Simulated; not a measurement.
{"formula": "Tl6SnBr8", "space_group": "R-3", "property": "Bader charges", "method": {"name": "r²SCAN+rVV10, with Bader's analysis of the density", "program": "our DFT code", "known_error": "In our tests on over 100 crystals, our DFT code's and VASP's mean charges of an element differed by 0.01 e in the median, and by about 0.3 e at most, in perchlorates, where our DFT code's match a calculation with all the electrons."}, "notes": ["A Bader charge is not an oxidation state: in a salt it's usually smaller, and in an alloy it also counts how the atoms share the space.", "Our own script averages the atoms' charges, and gives any maximum of the density on a bond between two like atoms of a non-metal or metalloid to those atoms.", "The values leave out spin–orbit coupling.", "The remaining notes are on the crystal's structure and ground state.", "Without spin–orbit coupling, the gap in r²SCAN+rVV10 of a halide of Tl or Pb is typically about 10% too narrow.", "With spin–orbit coupling a gap in r²SCAN+rVV10 is usually too narrow, so it needn't be nearer the real one than the gap without."], "structure": {"cell": {"a": 9.709, "c": 19.192}, "sites": [["Tl", "18f", 0.0134, 0.4008, 0.9221], ["Sn", "3a", 0, 0, 0], ["Br", "6c", 0, 0, 0.3331], ["Br", "18f", 0.0037, 0.2528, 0.0873]], "relaxed_in": "r²SCAN+rVV10", "starting_structure": "a calculated one from the Alexandria database"}, "values": {"mean_charges_e": {"Tl": 0.68, "Sn": 1.17, "Br": -0.66}, "mean_basin_volumes_Å3": {"Tl": 31.5, "Sn": 22.3, "Br": 36.9}}, "ground_state": {"method": "r²SCAN+rVV10", "program": "our DFT code", "energy_above_hull_meV_per_atom": 35, "magnetic_order": "none"}, "notes_on_the_results": {"notes": ["The basins leave out 3% of the cell, where the density is under 0.001 electrons per bohr³."]}, "run_times": {"this_property": ["Our DFT code, r²SCAN+rVV10 single point with Bader charges (15 atoms, 80 k-points): 17 s on 16 vCPUs (Intel Xeon)."]}}